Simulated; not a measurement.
{"film": "amorphous In–Ga oxide (In:Ga = 3:1)", "defect": "an oxygen vacancy", "method": "Plane-wave PAW DFT in VASP 6.6.1, with the potentials In_d, Ga_d_GW, Zn, O and H, at 450 eV, in a periodic amorphous cell of about 72 metal atoms, made self-consistent at the one k-point (¼, ¼, ¼). Each run begins with a rough one in PBEsol, which in a charged cell gives a BRMIX warning, as it starts from neutral atoms. Every run is a single point at a structure that r²SCAN relaxed in our DFT code, in a cell that a learned potential had quenched. A defect's structure is a minimum from a search about one site. It needn't be the lowest there, nor its charge the stable one. The cell has one defect for about 100 O, and a uniform background cancels any charge. Its O are matched to the perfect film's by the least movement, which also names any vacant site, and a distance from the defect is from the nearest of that site and its H. The O K edge is the absorption of X-rays by one O's 1s electron, in the dipole approximation, as the mean of three polarisations. The cell is made self-consistent, without spin, with a whole 1s electron or half of one taken from that O and from the cell, in the meta-GGA r²SCAN or LAK. With that density held, the empty levels are found at four special k-points. A line's energy is its level, plus the cost in total energy of the whole hole in the same functional, plus one constant for each method, which puts crystalline ZnO's highest peak at 537.6 eV, the median of seven published spectra, which span 1.1 eV. Lines are Gaussians, 1 eV wide at half height, and there are no vibrations or excitations of a second electron. Everything is for 528 to 548 eV. The edge is where the cross-section first reaches 0.25 Mb, the mean energy is weighted by it, and a peak is a maximum that stands out by 3% of the highest. An initial-state shift is the depth of r²SCAN's 1s level with no hole, less the mean in the perfect cell. For that, the levels of the half of the atoms that lie furthest from the defect are aligned with the perfect cell's. The O is the hydroxyl's, or at a vacancy the one within 4 Å whose level the vacancy changes most, up or down. It's compared with the O at the same site of the perfect film. A film's spectrum would be the mean over all its O. The initial-state shifts aren't corrected for the charged defect's periodic images or background. In, Ga and Zn count as bonded to O within 2.65, 2.35 and 2.5 Å, and to H within 2.45, 2.2 and 2.25, and H to O within 1.3.", "film's_making": "The film is modelled by 8 cubic, periodic and stoichiometric cells of 180 atoms, with no surface and no hydrogen of their own. A learned potential cooled each from a melt, at 10 K/ps from 1,900 to 700 K, at no pressure. r²SCAN relaxed the cells to zero pressure, though a cube keeps a shear stress of about 1 GPa, and aged them: it put a vacancy (neutral, and +2) or a proton at each O, or a hydride beside each metal atom, relaxed, undid that and relaxed again, and kept any form that was over 0.04 eV lower with no O–O or metal–metal bond. A wider search can still find lower ones. A sputtered or ALD film isn't made so, and its structure may differ.", "known_errors": "At three sites in r²SCAN with a whole hole, a 3×3×3 mesh in place of the four k-points changed the cross-section by 1% on average, and moved the edge and peaks by at most 0.1 eV, though a faint peak can come or go. No larger cell was tried, and no second code has repeated a spectrum.", "lab_check": "Six measured peaks of crystalline β-Ga₂O₃, In₂O₃ and Mg(OH)₂ were compared with our nearest ones. On the scale that we had fixed beforehand, from the highest peaks of ZnO and MgO, r²SCAN's with a whole hole were 1.0 eV off on average, or 30% of the peaks' spacing, which misses our bar of 15%. That matched different peaks of MgO, so after seeing the spectra we set the scale here on ZnO alone. On it the miss is 0.5 eV (15%) with a whole hole in either functional, which is no fresh test. Half a hole does as well on the oxides, but gives no separate first peak in the hydroxide. The heights weren't checked, and we found no measured spectrum of a film like these or of a defect.", "series": "O K edges: oxygen vacancies in amorphous In–Ga oxide (In:Ga = 3:1)", "cell": {"name": "cell 8, site 134", "atoms_with_no_defect": "In54 Ga18 O108", "side_Å": 13.25, "film's_density_g/cm³": 6.51}, "charge": "+2", "metals_about_the_vacant_site_in_the_perfect_film": "In3", "atoms_within_4_Å_of_the_defect_or_described_below,_by_their_numbers_in_this_cell,_xyz_in_Å": "the vacant site: 0.00 0.00 0.00; O 111: 1.92 -0.88 1.14; In 50: -0.21 2.25 -1.02; In 13: 1.24 0.85 2.08; O 153: -0.48 -1.11 -2.45; O 131: 0.47 2.54 0.91; O 138: -2.65 -1.04 0.12; In 22: -1.29 -2.33 -1.02; O 135: -2.07 1.32 -1.46; O 72: 2.53 0.86 -1.13; O 156: -0.93 0.89 2.66; Ga 69: 2.99 -0.71 -0.32; O 92: 0.60 -3.09 -0.33; In 37: 1.46 -0.06 -2.84; In 36: -2.55 -0.34 2.28; O 123: 2.40 -1.77 -1.83; O 83: 0.64 1.91 -2.90; Ga 60: -3.29 -0.04 -1.40; In 3: 1.40 -2.87 1.64; O 151: -0.39 -2.27 2.82; In 9: -1.18 3.10 2.21", "about_this_form": ["The film doesn't go back once this defect is undone, so its changes include a lasting rearrangement."], "O": "atom 83", "is": "the most changed O within 4 Å", "neighbours_(and_how_many_O_each_metal_has)": "In at 2.06 Å (5 O), In at 2.09 Å (4 O), In at 2.14 Å (6 O)", "from_the_defect_Å": 3.53, "in_the_perfect_film": "In at 2.05 Å (5 O), In at 2.11 Å (6 O), In at 2.12 Å (5 O)", "moved_from_there_Å": 0.18, "initial-state_shift_in_r²SCAN_eV": 0.43, "of_which_the_change_from_the_perfect_film_eV": 0.33, "absorption_in_the_perfect_film": {"cross-section_in_Mb_at_every_0.5_eV_from_528_eV": {"r²SCAN, whole hole": "0.00 0.00 0.00 0.00 0.01 0.06 0.16 0.33 0.60 0.98 1.13 0.93 0.66 0.51 0.62 0.85 0.83 0.70 0.58 0.48 0.48 0.49 0.52 0.53 0.48 0.41 0.43 0.48 0.40 0.30 0.27 0.28 0.31 0.33 0.37 0.45 0.50 0.50 0.47 0.43 0.42", "r²SCAN, half a hole": "0.00 0.00 0.00 0.01 0.04 0.10 0.19 0.32 0.55 0.88 1.13 1.07 0.77 0.62 0.83 1.09 1.07 0.88 0.66 0.60 0.59 0.62 0.66 0.62 0.54 0.56 0.64 0.58 0.44 0.35 0.32 0.34 0.35 0.37 0.44 0.49 0.54 0.56 0.52 0.49 0.47", "LAK, whole hole": "0.00 0.00 0.00 0.00 0.02 0.07 0.18 0.34 0.61 0.98 1.09 0.90 0.66 0.54 0.65 0.82 0.77 0.66 0.56 0.47 0.47 0.47 0.50 0.50 0.46 0.40 0.41 0.45 0.39 0.29 0.27 0.28 0.31 0.34 0.38 0.46 0.51 0.50 0.45 0.42 0.41"}, "peaks_in_eV_(and_Mb)": {"r²SCAN, whole hole": "532.9 (1.13), 535.7 (0.88), 539.3 (0.53), 541.4 (0.48), 546.2 (0.50)", "r²SCAN, half a hole": "533.1 (1.15), 535.7 (1.11), 539.0 (0.66), 541.1 (0.64), 546.4 (0.57)", "LAK, whole hole": "532.9 (1.10), 535.6 (0.83), 539.3 (0.51), 541.5 (0.45), 546.1 (0.51)"}, "edge_eV": {"r²SCAN, whole hole": 531.3, "r²SCAN, half a hole": 531.25, "LAK, whole hole": 531.24}, "mean_energy_eV": {"r²SCAN, whole hole": 538.37, "r²SCAN, half a hole": 538.44, "LAK, whole hole": 538.34}}, "absorption_with_the_defect": {"cross-section_in_Mb_at_every_0.5_eV_from_528_eV": {"r²SCAN, whole hole": "0.00 0.00 0.00 0.00 0.03 0.11 0.23 0.48 0.78 0.97 0.96 0.82 0.66 0.61 0.59 0.61 0.65 0.64 0.58 0.52 0.51 0.52 0.52 0.48 0.47 0.49 0.50 0.49 0.45 0.39 0.33 0.33 0.38 0.40 0.37 0.36 0.40 0.44 0.43 0.39 0.37", "r²SCAN, half a hole": "0.00 0.00 0.00 0.01 0.07 0.16 0.30 0.47 0.71 0.92 1.04 0.97 0.85 0.76 0.73 0.82 0.86 0.77 0.64 0.60 0.63 0.65 0.62 0.58 0.58 0.61 0.63 0.62 0.54 0.43 0.38 0.41 0.45 0.43 0.40 0.42 0.47 0.50 0.48 0.43 0.42", "LAK, whole hole": "0.00 0.00 0.00 0.01 0.04 0.12 0.25 0.53 0.80 0.91 0.88 0.79 0.68 0.64 0.60 0.59 0.61 0.61 0.57 0.50 0.50 0.51 0.49 0.45 0.45 0.48 0.49 0.46 0.43 0.37 0.33 0.33 0.38 0.40 0.36 0.35 0.40 0.44 0.42 0.38 0.37"}, "peaks_in_eV_(and_Mb)": {"r²SCAN, whole hole": "532.7 (0.98), 536.1 (0.66), 540.9 (0.50), 544.4 (0.40), 546.6 (0.44)", "r²SCAN, half a hole": "533.1 (1.04), 535.9 (0.86), 538.5 (0.65), 541.0 (0.63), 544.0 (0.45), 546.6 (0.50)", "LAK, whole hole": "532.5 (0.91), 536.3 (0.61), 540.8 (0.49), 544.3 (0.40), 546.5 (0.44)"}, "edge_eV": {"r²SCAN, whole hole": 531.05, "r²SCAN, half a hole": 530.84, "LAK, whole hole": 530.99}, "mean_energy_eV": {"r²SCAN, whole hole": 538.28, "r²SCAN, half a hole": 538.32, "LAK, whole hole": 538.25}}, "change_from_the_perfect_film_eV": {"edge": {"r²SCAN, whole hole": -0.25, "r²SCAN, half a hole": -0.41, "LAK, whole hole": -0.26}, "mean energy": {"r²SCAN, whole hole": -0.09, "r²SCAN, half a hole": -0.12, "LAK, whole hole": -0.09}}, "run_times": ["r²SCAN ground state, with core levels and field gradients, in VASP, 2 runs (179 to 180 atoms): 496 to 648 s each on 16 vCPUs (AMD EPYC).", "r²SCAN single point with a core hole, and its absorption at that density, in VASP, 2 runs (179 to 180 atoms): 1,652 to 1,763 s each on 16 vCPUs (AMD EPYC).", "r²SCAN single point with half a core hole, and its absorption at that density, in VASP, 2 runs (179 to 180 atoms): 1,542 to 2,458 s each on 16 vCPUs (AMD EPYC).", "LAK single point with a core hole, and its absorption at that density, in VASP, 2 runs (179 to 180 atoms): 1,800 to 5,151 s each on 16 vCPUs (AMD EPYC).", "LAK ground state, with core levels and field gradients, in VASP, 2 runs (179 to 180 atoms): 812 to 901 s each on 16 vCPUs (AMD EPYC)."]}